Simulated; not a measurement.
{"subject": "A step of wet etching: the Si–Ge bond of SiH₂(OH)–GeH₃, attacked in water by peracetic acid with HF, as an oxidant, with 3 further water molecules", "context": "The cluster is a free molecule that stands for one site of SiGe, with no lattice to hold it. The etchant is met in mixtures of HF, H₂O₂ and acetic acid. Clusters and etchants are crossed systematically, so this needn't be a workable etch, and one step's rate isn't a film's etch rate.", "cluster_smiles": "O[SiH2:1][GeH3:2]", "etchant_smiles": "[OH:3][O:4]C(C)=O.F", "numbered_atoms": "1 is the centre, 2 leaves it, and 3 or an atom like it attacks, and parts from 4. Protons on N, O, S and halogens are free to move, so the names are of the starting forms.", "total_charge": 0, "method": {"search": "A learned potential (OrbMol-v2), with a correction for the solvent that we fitted to DFT, searched at random for the complexes, intermediates and saddles, with protons passing directly or by way of the other molecules. It kept only paths on which the named etchant breaks the named bond, though a water may bind the centre too, and which leave the cluster's other bonds whole. So an attack by another of the molecules, on another bond or on a capping group may be faster. Most of that search ran on a quicker network that we taught to copy the potential, which then refined the lowest. All structures are closed shells, so no path by way of radicals, or of the solid's own electrons and holes, was searched.", "structures_and_vibrations": "B3LYP-D4 in PySCF, in a C-PCM continuum of water with SMD's radii (but at least 2 Å for metals), then converged the lowest candidates, followed each saddle downhill to both its ends by relaxations in short steps, and gave the vibrations, by differences of its forces. Its basis is def2-SVP on H to F, and def2-TZVP on heavier atoms without the main groups' f functions, with diffuse functions on N, chalcogens and halogens. Every structure, vibration and energy here is from DFT or beyond. ", "energies": "Final energies are single points by PySCF, in the def2-TZVPD basis with density fitting, in SMD's continuum of water at 25 °C, with SMD18's radii for Br and I and at least 2 Å for each metal. Elements past Kr have def2's scalar-relativistic core potentials, and there is no other relativity, no spin–orbit coupling and no counterpoise correction. The second continuum is C-PCM, with 1.2 times the van der Waals radii (1.32 Å for H, and at least 2.4 Å for metals) and no surface tensions. The values in a vacuum are on the same structures. There most ions with two or more negative charges don't bind their last electrons, which only the basis holds in. CCSD(T) is a composite estimate of its basis limit in a vacuum, with ωB97M-V's solvation energy added: Hartree–Fock in quadruple zeta, MP2's correlation extrapolated from triple and quadruple zeta (both by PySCF), and Psi4's DLPNO-CCSD(T) less its local MP2 in triple zeta, with its normal cut-offs, but for a tight one on pairs and looser ones on triples. The bases are jun-cc-pV(n+d)Z for H, B to F and Al to Cl, cc-pwCVnZ for the d block, and aug-cc-pwCVnZ less its highest diffuse shell for the heavier p block, with core potentials from Cu on. The d block's outer cores and the heavier p block's d shells are correlated, and other cores are frozen. On 14 small reactions of ours, the local approximation was 0.014 eV (0.6% of their mean size) from canonical CCSD(T) on average, and at most 0.04 eV (3%), and bound every complex a little too weakly.", "charges_and_bond_orders": "Charges, Wiberg's bond orders (both in intrinsic atomic orbitals) and frontier levels are ωB97M-V's in SMD. Atoms are numbered by their lines in that point's own structure, and angles are in degrees.", "free_energies": "A free energy adds to each method's energy the zero-point and thermal terms of a rigid rotor and harmonic oscillator, with Grimme's free-rotor entropy for soft modes, at 1 mol/L. Each state is the lowest arrangement that was found for it, with no symmetry number or entropy of conformers, so values are for one bond. Changes of conformer and of hydrogen bonds, the moves of protons away from an intermediate's centre or within the reactants' and products' complexes, and a metal's uptake of water are all taken to be fast.", "barriers_and_rates": "The barrier is the largest rise in free energy along the path, from the separate reactants, their complex, or any intermediate that is reached before that rise's top. B3LYP-D4, with estimated thermal terms, judges which minima off the path are so reached. But where such a minimum seemed deep enough to raise the barrier, and its way in lay within about 30 kJ/mol of that top, ωB97M-V at 25 °C settles it for all methods. Every method's barrier is along the path that is lowest by ωB97M-V, which needn't be its own lowest. Rates are Eyring's, with no tunnelling or recrossing. The continuum is that of pure water at 25 °C at every temperature, which is a rough stand-in for a hot or concentrated bath, and its own entropy is counted in the energy. Bringing molecules together costs a gas's entropy here, so a barrier from the separate reactants probably grows too fast with temperature, by roughly 15 kJ/mol in 100 K, and these rates give no reliable activation energy."}, "known_errors": "These calculations missed their check against measurements, in every method. On 31 measured rates of molecules in water, ωB97M-V's barriers are 13 kJ/mol (17%) off on average, which is over a hundredfold in rate. It orders 49 of 53 clearly different pairs of molecules' rates rightly, but its differences are about as far off as the measured ones are large. Against 19 etch rates of Si, Ge and their compounds, each taken as one site's barrier, it's 27 kJ/mol (30%) off, and orders only 16 of 21 clear pairs rightly, so it doesn't predict selectivities. Its 22 activation energies are 30 kJ/mol (51%) too low on average. No molecule tested an oxidation, fluoride's attack on Si, or any bond of Si or Ge but Si–O, and nothing tested HfO₂, ZrO₂, a low-k film or any III–V compound but AlN. For bonds of Ge, ωB97M-V rightly makes SiGe slower than Si in TMAH, but with a barrier 40 kJ/mol (46%) too high. That of Ge in H₂O₂ is 57 (83%) too high, which wrongly makes it slower than Si there, though it really etches far faster. In our oxidations by peroxides, ωB97M-V is on average 14 kJ/mol (about 12% of the barrier) above CCSD(T) at 100 highest saddles whose O–O is over 1.7 Å, by up to 49, but on average level with it at 292 shorter ones. So a barrier with a long O–O is probably too high, and its choice between two mechanisms with unlike O–O lengths is unreliable. The products' complex is the lowest oxidised form that was found, which may lie further steps beyond the last saddle. In our own tests, three new searches in place of the one, with an earlier and less thorough way of following them up, moved 102 barriers by 4 kJ/mol (6%) on average, 13 of them by over 10, and by at most 26. Converging and vibrating the structures again in a triple-zeta basis on every atom moved 21 smaller cases' barriers by 1.2 kJ/mol (1.4%) on average, and by at most 4. The forces leave out the grid's response. Adding it, on a finer grid, moved 34 structures' free energies by 0.3 kJ/mol on average (0.4% of a typical barrier), and by at most 3.", "separate_reactants": {"about": "The zero of every level is the cluster alone at 1 mol/L, and the etchant together with its waters at 1 mol/L, each in the continuum. That leaves out the coming together of C₂H₄O₃ and HF from a dilute bath, whose free energy is +7 kJ/mol by ωB97M-V at 1 mol/L, from three waters round each.", "cluster": {"centre": "Si2", "centre's_charge": 0.92, "centre's_neighbours": [{"atoms": "Si2–Ge3", "group": "GeH₃, which leaves", "length_ang": 2.392, "bond_order": 0.96, "charge": 0.18}, {"atoms": "Si2–O1", "group": "OH", "length_ang": 1.669, "bond_order": 0.75, "charge": -0.91, "hydrogen_bonds_accepted": 0, "angle_from_the_leaving_atom": 112}, {"atoms": "Si2–H5", "group": "H", "length_ang": 1.482, "bond_order": 0.93, "charge": -0.16, "angle_from_the_leaving_atom": 111}, {"atoms": "Si2–H6", "group": "H", "length_ang": 1.488, "bond_order": 0.9, "charge": -0.18, "angle_from_the_leaving_atom": 110}], "highest_filled_eV": -9.682, "lowest_empty_eV": 0.951}, "etchant_with_its_waters": {"molecules": "C₂H₄O₃ + HF + 3 H₂O", "highest_filled_eV": -11.069}}, "mechanism": "oxidation in several steps", "lowest_path_found": [{"point": "the reactants' complex", "molecules": "C₂H₄O₃ + GeSiH₆O + HF + 3 H₂O", "free_energy_at_25_C_kJ_per_mol": {"ωB97M-V": 24.1, "PBE0-D3(BJ)": 19.7, "r²SCAN-D4": 21.4, "LC-ωPBE-D3(BJ)": 21.7, "ωB97M-V in C-PCM": 31.5}, "energy_without_thermal_terms_by_ωB97M-V_kJ_per_mol": -31.2, "centre": "Si2", "centre's_charge": 0.88, "centre's_neighbours": [{"atoms": "Si2–Ge3", "group": "GeH₃, which leaves", "length_ang": 2.392, "bond_order": 0.98, "charge": 0.2}, {"atoms": "Si2–O1", "group": "OH", "length_ang": 1.676, "bond_order": 0.72, "charge": -0.86, "hydrogen_bonds_accepted": 2, "angle_from_the_leaving_atom": 106}, {"atoms": "Si2–H14", "group": "H", "length_ang": 1.486, "bond_order": 0.91, "charge": -0.17, "angle_from_the_leaving_atom": 112}, {"atoms": "Si2–H15", "group": "H", "length_ang": 1.486, "bond_order": 0.92, "charge": -0.16, "angle_from_the_leaving_atom": 112}]}, {"point": "saddle 1", "what": "Between the two ends of its descents, Si2–F9 forms, H13 moves from F9 to O12, H19 moves from O11 to O4, H24 moves from O4 to O10, H27 moves from O12 to O11 and H29 moves from O10 to O1.", "unstable_mode_per_cm": "686i", "that_mode_mostly_changes": ["O4–H24", "O10–H24"], "free_energy_at_25_C_kJ_per_mol": {"ωB97M-V": 66.1, "PBE0-D3(BJ)": 58.4, "r²SCAN-D4": 51.3, "LC-ωPBE-D3(BJ)": 59.7, "ωB97M-V in C-PCM": 76.2}, "energy_without_thermal_terms_by_ωB97M-V_kJ_per_mol": 18.0, "centre": "Si2", "centre's_charge": 0.95, "centre's_neighbours": [{"atoms": "Si2–Ge3", "group": "GeH₃, which leaves", "length_ang": 2.404, "bond_order": 0.93, "charge": 0.13}, {"atoms": "Si2–O1", "group": "OH", "length_ang": 1.836, "bond_order": 0.49, "charge": -0.87, "hydrogen_bonds_accepted": 1, "angle_from_the_leaving_atom": 93}, {"atoms": "Si2–F9", "group": "F", "length_ang": 1.843, "bond_order": 0.37, "charge": -0.65, "hydrogen_bonds_accepted": 1, "angle_from_the_leaving_atom": 90}, {"atoms": "Si2–H14", "group": "H", "length_ang": 1.482, "bond_order": 0.9, "charge": -0.19, "angle_from_the_leaving_atom": 121}, {"atoms": "Si2–H15", "group": "H", "length_ang": 1.486, "bond_order": 0.9, "charge": -0.19, "angle_from_the_leaving_atom": 118}], "other_changing_bonds": [{"atoms": "O1–H29", "length_ang": 1.442, "bond_order": 0.24}, {"atoms": "O4–H19", "length_ang": 1.397, "bond_order": 0.26}, {"atoms": "O4–H24", "length_ang": 1.252, "bond_order": 0.38}, {"atoms": "O10–H24", "length_ang": 1.169, "bond_order": 0.46}, {"atoms": "O10–H29", "length_ang": 1.059, "bond_order": 0.6}, {"atoms": "O11–H19", "length_ang": 1.076, "bond_order": 0.57}, {"atoms": "O11–H27", "length_ang": 1.05, "bond_order": 0.61}, {"atoms": "O12–H27", "length_ang": 1.466, "bond_order": 0.23}], "other_imaginary_modes_counted_as_real_per_cm": ["20i"]}, {"point": "intermediate 1", "what": "an adduct", "molecules": "C₂H₄O₃ + GeSiH₇OF + 3 H₂O", "free_energy_at_25_C_kJ_per_mol": {"ωB97M-V": 6.8, "PBE0-D3(BJ)": 13.1, "r²SCAN-D4": 13.4, "LC-ωPBE-D3(BJ)": 10.1, "ωB97M-V in C-PCM": 13.3}, "energy_without_thermal_terms_by_ωB97M-V_kJ_per_mol": -51.4, "centre": "Si2", "centre's_charge": 0.92, "centre's_neighbours": [{"atoms": "Si2–Ge3", "group": "GeH₃, which leaves", "length_ang": 2.389, "bond_order": 0.97, "charge": 0.18}, {"atoms": "Si2–O1", "group": "OH₂", "length_ang": 2.267, "bond_order": 0.23, "charge": -0.74, "hydrogen_bonds_accepted": 0, "angle_from_the_leaving_atom": 85}, {"atoms": "Si2–F9", "group": "F", "length_ang": 1.708, "bond_order": 0.49, "charge": -0.62, "hydrogen_bonds_accepted": 1, "angle_from_the_leaving_atom": 100}, {"atoms": "Si2–H14", "group": "H", "length_ang": 1.472, "bond_order": 0.92, "charge": -0.17, "angle_from_the_leaving_atom": 120}, {"atoms": "Si2–H15", "group": "H", "length_ang": 1.476, "bond_order": 0.92, "charge": -0.16, "angle_from_the_leaving_atom": 117}]}, {"point": "saddle 2", "what": "Between the two ends of its descents, Si2–O4 forms and H19 moves from O4 to O10.", "unstable_mode_per_cm": "190i", "that_mode_mostly_changes": ["O4–H19", "Si2–O4", "O10–H19"], "free_energy_at_25_C_kJ_per_mol": {"ωB97M-V": 69.4, "PBE0-D3(BJ)": 74.0, "r²SCAN-D4": 64.5, "LC-ωPBE-D3(BJ)": 77.0, "ωB97M-V in C-PCM": 75.1}, "energy_without_thermal_terms_by_ωB97M-V_kJ_per_mol": 9.6, "centre": "Si2", "centre's_charge": 0.97, "centre's_neighbours": [{"atoms": "Si2–Ge3", "group": "GeH₃, which leaves", "length_ang": 2.421, "bond_order": 0.88, "charge": 0.15}, {"atoms": "Si2–O1", "group": "OH₂", "length_ang": 2.261, "bond_order": 0.23, "charge": -0.72, "hydrogen_bonds_accepted": 0, "angle_from_the_leaving_atom": 82}, {"atoms": "Si2–O4", "group": "O(O)", "length_ang": 2.222, "bond_order": 0.22, "charge": -0.49, "hydrogen_bonds_accepted": 1, "angle_from_the_leaving_atom": 79}, {"atoms": "Si2–F9", "group": "F", "length_ang": 1.713, "bond_order": 0.49, "charge": -0.61, "hydrogen_bonds_accepted": 1, "angle_from_the_leaving_atom": 98}, {"atoms": "Si2–H14", "group": "H", "length_ang": 1.481, "bond_order": 0.85, "charge": -0.21, "angle_from_the_leaving_atom": 154}, {"atoms": "Si2–H15", "group": "H", "length_ang": 1.509, "bond_order": 0.83, "charge": -0.24, "angle_from_the_leaving_atom": 98}], "other_changing_bonds": [{"atoms": "O4–H19", "length_ang": 1.355, "bond_order": 0.3}, {"atoms": "O10–H19", "length_ang": 1.1, "bond_order": 0.54}]}, {"point": "intermediate 2", "what": "an adduct", "molecules": "GeSiC₂H₁₀O₄F⁻ + H₃O⁺ + 2 H₂O", "free_energy_at_25_C_kJ_per_mol": {"ωB97M-V": 65.6, "PBE0-D3(BJ)": 68.3, "r²SCAN-D4": 52.0, "LC-ωPBE-D3(BJ)": 78.3, "ωB97M-V in C-PCM": 73.5}, "energy_without_thermal_terms_by_ωB97M-V_kJ_per_mol": 2.6, "centre": "Si2", "centre's_charge": 1.05, "centre's_neighbours": [{"atoms": "Si2–Ge3", "group": "GeH₃, which leaves", "length_ang": 2.482, "bond_order": 0.74, "charge": 0.08}, {"atoms": "Si2–O1", "group": "OH₂", "length_ang": 2.18, "bond_order": 0.26, "charge": -0.71, "hydrogen_bonds_accepted": 0, "angle_from_the_leaving_atom": 83}, {"atoms": "Si2–O4", "group": "O(O)", "length_ang": 1.89, "bond_order": 0.41, "charge": -0.5, "hydrogen_bonds_accepted": 1, "angle_from_the_leaving_atom": 80}, {"atoms": "Si2–F9", "group": "F", "length_ang": 1.727, "bond_order": 0.47, "charge": -0.62, "hydrogen_bonds_accepted": 1, "angle_from_the_leaving_atom": 96}, {"atoms": "Si2–H14", "group": "H", "length_ang": 1.497, "bond_order": 0.8, "charge": -0.25, "angle_from_the_leaving_atom": 164}, {"atoms": "Si2–H15", "group": "H", "length_ang": 1.518, "bond_order": 0.8, "charge": -0.26, "angle_from_the_leaving_atom": 91}]}, {"point": "saddle 3", "what": "Between the two ends of its descents, Ge3–O4 forms, Si2–Ge3 breaks and O4–O5 breaks.", "unstable_mode_per_cm": "291i", "that_mode_mostly_changes": ["O4–O5", "Ge3–O4", "Si2–O4"], "free_energy_at_25_C_kJ_per_mol": {"ωB97M-V": 81.3, "PBE0-D3(BJ)": 80.0, "r²SCAN-D4": 55.3, "LC-ωPBE-D3(BJ)": 97.5, "ωB97M-V in C-PCM": 92.5}, "energy_without_thermal_terms_by_ωB97M-V_kJ_per_mol": 20.5, "centre": "Si2", "centre's_charge": 1.08, "centre's_neighbours": [{"atoms": "Si2–Ge3", "group": "GeH₃, which leaves", "length_ang": 2.53, "bond_order": 0.67, "charge": 0.06}, {"atoms": "Si2–O1", "group": "OH₂", "length_ang": 2.034, "bond_order": 0.33, "charge": -0.71, "hydrogen_bonds_accepted": 0, "angle_from_the_leaving_atom": 90}, {"atoms": "Si2–O4", "group": "O(O)", "length_ang": 1.866, "bond_order": 0.43, "charge": -0.49, "hydrogen_bonds_accepted": 1, "angle_from_the_leaving_atom": 76}, {"atoms": "Si2–F9", "group": "F", "length_ang": 1.752, "bond_order": 0.44, "charge": -0.62, "hydrogen_bonds_accepted": 1, "angle_from_the_leaving_atom": 92}, {"atoms": "Si2–H14", "group": "H", "length_ang": 1.496, "bond_order": 0.8, "charge": -0.26, "angle_from_the_leaving_atom": 166}, {"atoms": "Si2–H15", "group": "H", "length_ang": 1.511, "bond_order": 0.8, "charge": -0.26, "angle_from_the_leaving_atom": 91}], "other_changing_bonds": [{"atoms": "Ge3–O4", "length_ang": 2.743, "bond_order": 0.11}, {"atoms": "O4–O5", "length_ang": 1.542, "bond_order": 0.84}]}, {"point": "the products' complex", "molecules": "GeSiH₆O₂ + C₂H₄O₂ + HF + 3 H₂O", "free_energy_at_25_C_kJ_per_mol": {"ωB97M-V": -447.1, "PBE0-D3(BJ)": -432.8, "r²SCAN-D4": -436.9, "LC-ωPBE-D3(BJ)": -445.5, "ωB97M-V in C-PCM": -443.3}, "energy_without_thermal_terms_by_ωB97M-V_kJ_per_mol": -509.5, "centre": "Si2", "centre's_charge": 1.36, "centre's_neighbours": [{"atoms": "Si2–Ge3", "group": "GeH₃(O), which leaves", "length_ang": 3.18, "bond_order": 0, "charge": 0.82}, {"atoms": "Si2–O1", "group": "OH", "length_ang": 1.651, "bond_order": 0.76, "charge": -0.9, "hydrogen_bonds_accepted": 1}, {"atoms": "Si2–O4", "group": "O(Ge)", "length_ang": 1.642, "bond_order": 0.75, "charge": -0.97, "hydrogen_bonds_accepted": 1}, {"atoms": "Si2–H14", "group": "H", "length_ang": 1.479, "bond_order": 0.88, "charge": -0.2}, {"atoms": "Si2–H15", "group": "H", "length_ang": 1.479, "bond_order": 0.88, "charge": -0.19}]}], "barrier": {"at_25_C_kJ_per_mol": {"ωB97M-V": 81.3, "PBE0-D3(BJ)": 80.0, "r²SCAN-D4": 64.5, "LC-ωPBE-D3(BJ)": 97.5, "ωB97M-V in C-PCM": 92.5}, "range_over_the_methods_kJ_per_mol": 33.0, "that_range_as_percent_of_ωB97M-V's_barrier": 41, "by_ωB97M-V_it_runs": "from the separate reactants to saddle 3", "its_parts_by_ωB97M-V_kJ_per_mol": {"energy_in_a_vacuum": 54.9, "the_continuum": -34.3, "zero_point_energy": 7.5, "thermal_enthalpy": -0.7, "minus_T_times_entropy": 53.9}, "the_same_rise_by_the_structures'_B3LYP-D4_kJ_per_mol": 86.7}, "rates": [{"celsius": 25, "barrier_by_ωB97M-V_kJ_per_mol": 81.3, "log10_of_the_rate_per_second_with_1_mol_per_L_of_etchant_with_its_parts_together": {"ωB97M-V": -1.4, "PBE0-D3(BJ)": -1.2, "r²SCAN-D4": 1.5, "LC-ωPBE-D3(BJ)": -4.3, "ωB97M-V in C-PCM": -3.4}}, {"celsius": 80, "barrier_by_ωB97M-V_kJ_per_mol": 91.5, "log10_of_the_rate_per_second_with_1_mol_per_L_of_etchant_with_its_parts_together": {"ωB97M-V": -0.7, "PBE0-D3(BJ)": -0.5, "r²SCAN-D4": 1.8, "LC-ωPBE-D3(BJ)": -3.1, "ωB97M-V in C-PCM": -2.3}}], "another_path": {"mechanism": "oxidation in several steps", "points": ["the reactants' complex", {"point": "saddle 4", "what": "Between the two ends of its descents, Si2–O4 forms, H13 moves from O12 to O1, H23 moves from O11 to F9, H26 moves from O4 to O11 and H28 moves from F9 to O12.", "unstable_mode_per_cm": "250i", "that_mode_mostly_changes": ["O4–H26", "O11–H26", "F9–H23"], "free_energy_at_25_C_kJ_per_mol": {"ωB97M-V": 69.6, "PBE0-D3(BJ)": 63.0, "r²SCAN-D4": 57.3, "LC-ωPBE-D3(BJ)": 63.2, "ωB97M-V in C-PCM": 75.0}, "energy_without_thermal_terms_by_ωB97M-V_kJ_per_mol": 21.1, "centre": "Si2", "centre's_charge": 0.86, "centre's_neighbours": [{"atoms": "Si2–Ge3", "group": "GeH₃, which leaves", "length_ang": 2.389, "bond_order": 0.96, "charge": 0.19}, {"atoms": "Si2–O1", "group": "OH", "length_ang": 1.765, "bond_order": 0.56, "charge": -0.88, "hydrogen_bonds_accepted": 1, "angle_from_the_leaving_atom": 103}, {"atoms": "Si2–O4", "group": "O(O)", "length_ang": 2.121, "bond_order": 0.29, "charge": -0.47, "hydrogen_bonds_accepted": 1, "angle_from_the_leaving_atom": 89}, {"atoms": "Si2–H14", "group": "H", "length_ang": 1.482, "bond_order": 0.89, "charge": -0.17, "angle_from_the_leaving_atom": 118}, {"atoms": "Si2–H15", "group": "H", "length_ang": 1.483, "bond_order": 0.9, "charge": -0.19, "angle_from_the_leaving_atom": 116}], "other_changing_bonds": [{"atoms": "O1–H13", "length_ang": 1.556, "bond_order": 0.18}, {"atoms": "O4–H26", "length_ang": 1.335, "bond_order": 0.31}, {"atoms": "F9–H23", "length_ang": 1.373, "bond_order": 0.23}, {"atoms": "F9–H28", "length_ang": 1.358, "bond_order": 0.24}, {"atoms": "O11–H23", "length_ang": 1.057, "bond_order": 0.6}, {"atoms": "O11–H26", "length_ang": 1.115, "bond_order": 0.52}, {"atoms": "O12–H13", "length_ang": 1.026, "bond_order": 0.65}, {"atoms": "O12–H28", "length_ang": 1.062, "bond_order": 0.59}], "other_imaginary_modes_counted_as_real_per_cm": ["60i"]}, {"point": "intermediate 3", "what": "an adduct", "molecules": "GeSiC₂H₁₀O₄ + HF + 3 H₂O", "free_energy_at_25_C_kJ_per_mol": {"ωB97M-V": 32.7, "PBE0-D3(BJ)": 34.3, "r²SCAN-D4": 34.3, "LC-ωPBE-D3(BJ)": 32.5, "ωB97M-V in C-PCM": 31.8}, "energy_without_thermal_terms_by_ωB97M-V_kJ_per_mol": -21.2, "centre": "Si2", "centre's_charge": 0.85, "centre's_neighbours": [{"atoms": "Si2–Ge3", "group": "GeH₃, which leaves", "length_ang": 2.392, "bond_order": 0.96, "charge": 0.17}, {"atoms": "Si2–O1", "group": "OH₂", "length_ang": 2.161, "bond_order": 0.27, "charge": -0.73, "hydrogen_bonds_accepted": 0, "angle_from_the_leaving_atom": 88}, {"atoms": "Si2–O4", "group": "O(O)", "length_ang": 1.794, "bond_order": 0.53, "charge": -0.53, "hydrogen_bonds_accepted": 0, "angle_from_the_leaving_atom": 101}, {"atoms": "Si2–H14", "group": "H", "length_ang": 1.477, "bond_order": 0.91, "charge": -0.16, "angle_from_the_leaving_atom": 120}, {"atoms": "Si2–H15", "group": "H", "length_ang": 1.478, "bond_order": 0.92, "charge": -0.16, "angle_from_the_leaving_atom": 116}]}, {"point": "saddle 5", "what": "Between the two ends of its descents, Si2–O5 forms, Ge3–O4 forms, Si2–Ge3 breaks and O4–O5 breaks.", "unstable_mode_per_cm": "499i", "that_mode_mostly_changes": ["O4–O5", "Ge3–O4"], "free_energy_at_25_C_kJ_per_mol": {"ωB97M-V": 94.5, "PBE0-D3(BJ)": 80.3, "r²SCAN-D4": 49.8, "LC-ωPBE-D3(BJ)": 114.6, "ωB97M-V in C-PCM": 97.6}, "energy_without_thermal_terms_by_ωB97M-V_kJ_per_mol": 39.8, "centre": "Si2", "centre's_charge": 0.98, "centre's_neighbours": [{"atoms": "Si2–Ge3", "group": "GeH₃, which leaves", "length_ang": 2.519, "bond_order": 0.69, "charge": 0.22}, {"atoms": "Si2–O1", "group": "OH₂", "length_ang": 1.884, "bond_order": 0.42, "charge": -0.72, "hydrogen_bonds_accepted": 0, "angle_from_the_leaving_atom": 89}, {"atoms": "Si2–O4", "group": "O(O)", "length_ang": 1.743, "bond_order": 0.59, "charge": -0.53, "hydrogen_bonds_accepted": 1, "angle_from_the_leaving_atom": 73}, {"atoms": "Si2–O5", "group": "O(C)(O)", "length_ang": 2.879, "bond_order": 0.06, "charge": -0.35, "hydrogen_bonds_accepted": 0, "angle_from_the_leaving_atom": 105}, {"atoms": "Si2–H14", "group": "H", "length_ang": 1.478, "bond_order": 0.91, "charge": -0.17, "angle_from_the_leaving_atom": 114}, {"atoms": "Si2–H15", "group": "H", "length_ang": 1.475, "bond_order": 0.9, "charge": -0.17, "angle_from_the_leaving_atom": 130}], "other_changing_bonds": [{"atoms": "Ge3–O4", "length_ang": 2.601, "bond_order": 0.18}, {"atoms": "O4–O5", "length_ang": 1.696, "bond_order": 0.67}]}, "the products' complex"], "barrier_at_25_C_kJ_per_mol": {"ωB97M-V": 94.5, "PBE0-D3(BJ)": 80.3, "r²SCAN-D4": 57.3, "LC-ωPBE-D3(BJ)": 114.6, "ωB97M-V in C-PCM": 97.6}}, "a_third_path": {"mechanism": "oxidation in several steps", "points": ["the reactants' complex", {"point": "saddle 6", "what": "Between the two ends of its descents, Si2–O4 forms and H19 moves from O4 to O10.", "unstable_mode_per_cm": "402i", "that_mode_mostly_changes": ["O4–H19", "O10–H19"], "free_energy_at_25_C_kJ_per_mol": {"ωB97M-V": 53.9, "PBE0-D3(BJ)": 50.4, "r²SCAN-D4": 50.1, "LC-ωPBE-D3(BJ)": 51.1, "ωB97M-V in C-PCM": 57.2}, "energy_without_thermal_terms_by_ωB97M-V_kJ_per_mol": 11.8, "note": "By ωB97M-V, with the thermal terms, it lies under a neighbouring minimum, and so is no barrier from that side.", "centre": "Si2", "centre's_charge": 0.88, "centre's_neighbours": [{"atoms": "Si2–Ge3", "group": "GeH₃, which leaves", "length_ang": 2.395, "bond_order": 0.96, "charge": 0.17}, {"atoms": "Si2–O1", "group": "OH", "length_ang": 1.758, "bond_order": 0.56, "charge": -0.85, "hydrogen_bonds_accepted": 1, "angle_from_the_leaving_atom": 100}, {"atoms": "Si2–O4", "group": "O(O)", "length_ang": 2.178, "bond_order": 0.25, "charge": -0.44, "hydrogen_bonds_accepted": 1, "angle_from_the_leaving_atom": 87}, {"atoms": "Si2–H14", "group": "H", "length_ang": 1.476, "bond_order": 0.92, "charge": -0.16, "angle_from_the_leaving_atom": 119}, {"atoms": "Si2–H15", "group": "H", "length_ang": 1.484, "bond_order": 0.89, "charge": -0.18, "angle_from_the_leaving_atom": 116}], "other_changing_bonds": [{"atoms": "O4–H19", "length_ang": 1.256, "bond_order": 0.38}, {"atoms": "O10–H19", "length_ang": 1.165, "bond_order": 0.46}], "other_imaginary_modes_counted_as_real_per_cm": ["45i"]}, {"point": "intermediate 4", "what": "an adduct", "molecules": "GeSiC₂H₉O₄⁻ + HF + H₃O⁺ + 2 H₂O", "free_energy_at_25_C_kJ_per_mol": {"ωB97M-V": 58.4, "PBE0-D3(BJ)": 54.2, "r²SCAN-D4": 53.4, "LC-ωPBE-D3(BJ)": 56.1, "ωB97M-V in C-PCM": 62.3}, "energy_without_thermal_terms_by_ωB97M-V_kJ_per_mol": 8.4, "centre": "Si2", "centre's_charge": 0.9, "centre's_neighbours": [{"atoms": "Si2–Ge3", "group": "GeH₃, which leaves", "length_ang": 2.399, "bond_order": 0.94, "charge": 0.16}, {"atoms": "Si2–O1", "group": "OH", "length_ang": 1.802, "bond_order": 0.51, "charge": -0.85, "hydrogen_bonds_accepted": 1, "angle_from_the_leaving_atom": 95}, {"atoms": "Si2–O4", "group": "O(O)", "length_ang": 1.965, "bond_order": 0.37, "charge": -0.48, "hydrogen_bonds_accepted": 1, "angle_from_the_leaving_atom": 92}, {"atoms": "Si2–H14", "group": "H", "length_ang": 1.482, "bond_order": 0.91, "charge": -0.18, "angle_from_the_leaving_atom": 118}, {"atoms": "Si2–H15", "group": "H", "length_ang": 1.489, "bond_order": 0.88, "charge": -0.19, "angle_from_the_leaving_atom": 118}]}, {"point": "saddle 7", "what": "Between the two ends of its descents, Ge3–O4 forms, Si2–Ge3 breaks, O4–O5 breaks, H19 moves from O10 to O12 and H29 moves from O12 to O8.", "unstable_mode_per_cm": "495i", "that_mode_mostly_changes": ["O4–O5", "Ge3–O4"], "free_energy_at_25_C_kJ_per_mol": {"ωB97M-V": 94.6, "PBE0-D3(BJ)": 77.2, "r²SCAN-D4": 49.7, "LC-ωPBE-D3(BJ)": 109.3, "ωB97M-V in C-PCM": 100.8}, "energy_without_thermal_terms_by_ωB97M-V_kJ_per_mol": 42.3, "centre": "Si2", "centre's_charge": 1.01, "centre's_neighbours": [{"atoms": "Si2–Ge3", "group": "GeH₃, which leaves", "length_ang": 2.508, "bond_order": 0.71, "charge": 0.17}, {"atoms": "Si2–O1", "group": "OH", "length_ang": 1.788, "bond_order": 0.52, "charge": -0.84, "hydrogen_bonds_accepted": 1, "angle_from_the_leaving_atom": 90}, {"atoms": "Si2–O4", "group": "O(O)", "length_ang": 1.778, "bond_order": 0.53, "charge": -0.54, "hydrogen_bonds_accepted": 1, "angle_from_the_leaving_atom": 72}, {"atoms": "Si2–H14", "group": "H", "length_ang": 1.485, "bond_order": 0.89, "charge": -0.2, "angle_from_the_leaving_atom": 124}, {"atoms": "Si2–H15", "group": "H", "length_ang": 1.486, "bond_order": 0.89, "charge": -0.2, "angle_from_the_leaving_atom": 120}], "other_changing_bonds": [{"atoms": "Ge3–O4", "length_ang": 2.575, "bond_order": 0.17}, {"atoms": "O4–O5", "length_ang": 1.647, "bond_order": 0.72}, {"atoms": "O10–H19", "length_ang": 1.062, "bond_order": 0.59}, {"atoms": "O12–H19", "length_ang": 1.434, "bond_order": 0.24}]}, "the products' complex"], "barrier_at_25_C_kJ_per_mol": {"ωB97M-V": 94.6, "PBE0-D3(BJ)": 77.2, "r²SCAN-D4": 53.4, "LC-ωPBE-D3(BJ)": 109.3, "ωB97M-V in C-PCM": 100.8}}, "net_reaction": {"about": "That bond's reaction with the neutral reagent, between separate molecules in the continuum with no explicit water, each at 1 mol/L but for water, which is pure. The path's own products may differ from these, as by taking up water. Against eight measured equilibria, ωB97M-V's net reactions are 28 kJ/mol (109%) too favourable for the four in which HF replaces a borate's OH, and 6 (47%) off on average for the rest.", "smiles": "CC(=O)OO + O[SiH2][GeH3] >> CC(=O)O + O[SiH2][O][GeH3]", "free_energy_at_25_C_kJ_per_mol": {"ωB97M-V": -464.9, "PBE0-D3(BJ)": -440.8, "r²SCAN-D4": -445.0, "LC-ωPBE-D3(BJ)": -458.6, "CCSD(T)": -468.9, "ωB97M-V in C-PCM": -460.0}, "energy_without_thermal_terms_by_ωB97M-V_kJ_per_mol": -471.9}, "other_saddles_or_held_points": {"about": "These are the structures' own B3LYP-D4 energies, with no thermal terms, above the reactants' complex. None is on the paths above.", "list": [{"between": ["the reactants' complex", "the products' complex"], "is_a_saddle": true, "energy_kJ_per_mol": 60.3, "changing_bonds_ang": ["O–H 1.53", "Si–Ge 2.48", "Si–O 1.87", "Ge–O 2.72", "O–O 1.61", "O–H 1.46", "F–H 1.00", "O–H 1.03"]}]}, "starts_in_the_search": 7029, "series": ["Si–GeH₃, with H or OH on the centre, in which what changes is the number of OH groups on the centre", "MH₂(OH)–M′H₃, in which what changes is the elements M and M′", "SiH₂(OH)–GeH₃ with each etchant"], "structures_ang": {"the separate cluster": ["O 0.333 -1.542 1.382", "Si -0.451 -0.952 0.032", "Ge 0.114 1.328 -0.421", "H 1.301 -1.498 1.406", "H -1.893 -1.094 0.346", "H -0.136 -1.789 -1.157", "H 1.632 1.480 -0.653", "H -0.284 2.247 0.753", "H -0.616 1.819 -1.689"], "the reactants' complex": ["O 0.504 -0.179 -1.279", "Si -0.067 1.089 -2.215", "Ge -0.281 2.969 -0.753", "O -0.983 -1.459 0.511", "O -1.303 -0.454 1.476", "C -2.376 0.308 1.123", "C -2.738 1.232 2.245", "O -2.931 0.212 0.053", "F 2.597 -3.548 -0.130", "O 1.883 -2.130 -2.348", "O 1.534 -2.259 1.584", "O 2.168 0.279 0.931", "H 1.011 -0.929 -1.727", "H -1.370 0.717 -2.824", "H 0.901 1.346 -3.312", "H -1.522 3.812 -1.108", "H 0.963 3.877 -0.845", "H -0.414 2.486 0.703", "H -0.439 -0.956 -0.172", "H -1.906 1.369 2.947", "H -3.053 2.195 1.824", "H -3.591 0.787 2.783", "H 2.138 -2.996 0.628", "H 1.354 -2.699 -2.930", "H 2.158 -2.707 -1.601", "H 0.584 -2.209 1.343", "H 1.843 -1.319 1.458", "H 1.738 0.932 1.505", "H 1.598 0.235 0.131"], "saddle 1": ["O 1.976 1.409 1.310", "Si 2.067 1.074 -0.493", "Ge 0.660 2.946 -1.038", "O -1.635 -0.236 0.765", "O -0.970 -1.498 0.646", "C -1.260 -2.353 1.651", "C -0.538 -3.654 1.456", "O -1.997 -2.078 2.574", "F 2.145 0.605 -2.274", "O -0.286 1.049 2.311", "O -1.911 0.473 -1.589", "O -0.114 -0.433 -3.098", "H 0.771 -0.070 -2.824", "H 1.489 -0.264 -0.228", "H 3.539 1.278 -0.532", "H 0.164 3.004 -2.504", "H 1.414 4.281 -0.789", "H -0.599 3.023 -0.140", "H -1.773 0.167 -0.566", "H -1.280 -4.467 1.460", "H 0.037 -3.673 0.522", "H 0.136 -3.805 2.313", "H 2.357 2.254 1.595", "H -0.927 0.431 1.553", "H -0.189 0.525 3.123", "H -2.765 0.126 -1.899", "H -1.158 0.072 -2.201", "H -0.036 -1.397 -3.023", "H 0.684 1.211 1.919"], "intermediate 1": ["O 1.370 -2.220 -1.611", "Si 1.637 -1.203 0.397", "Ge 2.504 0.628 -0.869", "O -1.423 1.260 -0.748", "O -1.954 0.600 0.406", "C -2.475 -0.600 0.111", "C -3.026 -1.259 1.339", "O -2.486 -1.070 -1.012", "F 1.763 -0.557 1.973", "O -0.002 3.053 0.502", "O -0.524 -0.907 -2.990", "O 0.656 1.822 2.837", "H -0.141 1.615 3.349", "H 0.188 -1.461 0.404", "H 2.525 -2.367 0.591", "H 3.771 0.179 -1.631", "H 2.893 1.822 0.031", "H 1.494 1.132 -1.919", "H -0.857 1.967 -0.286", "H -2.942 -0.619 2.225", "H -4.081 -1.514 1.154", "H -2.471 -2.196 1.500", "H 0.696 -1.755 -2.182", "H 0.838 3.206 0.040", "H 0.255 2.629 1.363", "H -1.231 -0.824 -2.313", "H -0.175 -0.007 -3.089", "H 1.030 0.952 2.588", "H 2.167 -2.308 -2.158"], "saddle 2": ["O 0.633 -2.317 -1.673", "Si 1.367 -1.424 0.270", "Ge 2.212 0.275 -1.232", "O -0.435 -0.153 -0.005", "O -1.628 -0.607 0.663", "C -2.350 -1.467 -0.062", "C -3.604 -1.869 0.654", "O -2.025 -1.862 -1.173", "F 1.778 -0.667 1.750", "O -0.339 2.184 0.739", "O 0.374 3.666 -1.309", "O 1.634 1.970 2.424", "H 1.380 2.063 3.355", "H 0.310 -2.307 0.816", "H 2.532 -2.378 0.179", "H 3.372 -0.341 -2.061", "H 2.822 1.501 -0.500", "H 1.225 0.859 -2.275", "H -0.389 1.143 0.390", "H -3.656 -2.967 0.682", "H -3.648 -1.461 1.671", "H -4.464 -1.502 0.071", "H 0.715 -3.285 -1.679", "H -0.071 2.766 -0.041", "H 0.412 2.203 1.419", "H 0.793 3.065 -1.947", "H -0.386 4.042 -1.783", "H 1.771 1.009 2.284", "H -0.337 -2.138 -1.625"], "intermediate 2": ["O 0.626 -2.332 -1.611", "Si 1.258 -1.411 0.261", "Ge 2.192 0.333 -1.240", "O -0.274 -0.337 -0.007", "O -1.511 -0.751 0.700", "C -2.311 -1.517 -0.046", "C -3.603 -1.805 0.661", "O -2.029 -1.915 -1.166", "F 1.715 -0.648 1.741", "O -0.341 2.141 0.695", "O 0.353 3.647 -1.282", "O 1.553 1.962 2.396", "H 1.273 2.056 3.320", "H 0.383 -2.446 0.896", "H 2.515 -2.250 0.115", "H 3.318 -0.326 -2.093", "H 2.905 1.511 -0.509", "H 1.295 1.043 -2.300", "H -0.329 1.174 0.360", "H -3.828 -2.876 0.562", "H -3.569 -1.514 1.718", "H -4.398 -1.237 0.152", "H 0.769 -3.292 -1.621", "H -0.077 2.748 -0.084", "H 0.402 2.174 1.408", "H 0.774 3.048 -1.924", "H -0.408 4.025 -1.752", "H 1.702 0.999 2.261", "H -0.355 -2.204 -1.611"], "saddle 3": ["O 0.179 -2.218 -0.394", "Si 0.845 -0.792 0.895", "Ge 2.147 0.278 -0.991", "O -0.381 0.346 0.068", "O -1.808 0.405 0.652", "C -2.647 -0.420 0.035", "C -4.059 -0.228 0.513", "O -2.317 -1.226 -0.825", "F 1.386 0.414 2.045", "O -0.151 2.867 -0.047", "O 1.338 3.062 1.937", "O 1.749 -3.015 -2.428", "H 1.986 -3.952 -2.342", "H -0.211 -1.323 1.812", "H 1.985 -1.738 1.193", "H 3.367 -0.653 -1.290", "H 2.797 1.654 -0.651", "H 1.504 0.500 -2.393", "H -0.236 1.829 -0.066", "H -4.518 -1.214 0.669", "H -4.108 0.371 1.430", "H -4.615 0.289 -0.287", "H -0.688 -1.921 -0.759", "H 0.322 3.142 -0.853", "H 0.478 3.057 0.787", "H 1.412 2.089 2.098", "H 0.894 3.430 2.717", "H 2.594 -2.539 -2.366", "H 0.758 -2.492 -1.158"], "saddle 4": ["O -2.447 0.352 -0.278", "Si -0.755 0.379 0.227", "Ge -0.829 1.685 2.226", "O 1.279 -0.069 0.622", "O 2.146 1.055 0.414", "C 2.911 1.344 1.488", "C 3.728 2.577 1.233", "O 2.904 0.696 2.514", "F -0.156 -1.829 -2.616", "O -3.641 -3.555 -1.407", "O 1.815 -1.598 -1.214", "O -2.493 -1.353 -2.209", "H -2.555 -0.655 -1.459", "H -0.716 -1.096 0.363", "H -0.194 1.056 -0.968", "H -2.154 2.477 2.339", "H -0.728 0.788 3.481", "H 0.323 2.710 2.308", "H -3.439 -3.757 -0.479", "H 3.762 2.837 0.168", "H 4.742 2.421 1.626", "H 3.265 3.406 1.792", "H 0.961 -1.689 -1.829", "H -2.945 -2.198 -1.881", "H -2.846 1.206 -0.504", "H 1.609 -0.894 -0.374", "H 2.532 -1.227 -1.755", "H -1.468 -1.567 -2.382", "H -4.610 -3.503 -1.444"], "intermediate 3": ["O -3.108 0.198 0.155", "Si -1.134 -0.172 0.952", "Ge -0.369 1.679 -0.356", "O 0.408 -0.778 1.641", "O 0.999 0.254 2.452", "C 2.289 0.476 2.150", "C 2.863 1.562 3.007", "O 2.891 -0.131 1.284", "F 1.205 -0.956 -2.515", "O -3.299 -0.159 -2.458", "O 2.118 -1.991 -0.542", "O -1.313 -1.946 -2.991", "H -1.396 -2.698 -2.386", "H -1.348 -1.491 0.323", "H -1.814 0.156 2.223", "H -1.054 2.981 0.120", "H 1.157 1.891 -0.263", "H -0.731 1.496 -1.844", "H -3.202 0.102 -0.842", "H 2.163 1.888 3.784", "H 3.113 2.412 2.352", "H 3.795 1.194 3.461", "H 1.587 -1.385 -1.665", "H -3.074 0.658 -2.929", "H -3.495 1.059 0.384", "H 1.462 -2.608 -0.180", "H 2.270 -1.322 0.175", "H -0.420 -1.581 -2.815", "H -2.563 -0.790 -2.674"], "saddle 5": ["O -0.096 -2.404 -0.146", "Si 0.007 -0.627 -0.763", "Ge -2.173 -0.163 0.410", "O -0.249 1.097 -0.803", "O 1.014 1.955 -1.541", "C 1.838 2.448 -0.645", "C 2.962 3.236 -1.279", "O 1.735 2.310 0.571", "F -1.917 2.309 -2.259", "O 0.766 -2.200 2.293", "O 0.768 0.542 2.530", "O -2.280 -3.790 -0.496", "H -0.936 -2.954 -0.284", "H -0.139 -1.022 -2.179", "H 1.387 -0.589 -0.245", "H -2.620 1.282 0.681", "H -2.060 -0.910 1.755", "H -3.244 -0.859 -0.463", "H -1.289 1.821 -1.695", "H 2.929 3.208 -2.375", "H 2.885 4.278 -0.931", "H 3.917 2.823 -0.920", "H 0.194 -2.461 0.828", "H -2.241 -4.365 -1.277", "H 0.155 -2.532 2.969", "H -0.128 0.838 2.752", "H 1.038 1.109 1.774", "H -3.002 -3.166 -0.679", "H 0.779 -1.215 2.415"], "saddle 6": ["O 0.093 3.022 2.744", "Si -0.151 1.704 1.606", "Ge 1.767 1.983 0.198", "O -0.700 0.018 0.341", "O 0.244 -1.055 0.448", "C -0.320 -2.276 0.438", "C 0.721 -3.343 0.599", "O -1.515 -2.469 0.307", "F -0.666 3.066 5.060", "O -1.021 0.250 -2.046", "O 1.373 -0.235 -3.078", "O -2.555 -1.889 -2.297", "H 0.170 3.918 2.379", "H -0.132 0.650 2.639", "H -1.452 2.111 1.020", "H 2.683 0.740 0.188", "H 1.349 2.242 -1.267", "H 2.632 3.184 0.647", "H -0.849 0.174 -0.896", "H 0.675 -4.005 -0.279", "H 0.467 -3.940 1.488", "H 1.730 -2.925 0.702", "H -0.360 3.052 4.106", "H -1.625 -0.522 -2.261", "H -0.139 0.072 -2.491", "H 1.486 0.031 -4.004", "H 1.985 0.333 -2.582", "H -3.507 -1.704 -2.328", "H -2.381 -2.187 -1.381"], "intermediate 4": ["O 0.157 2.917 2.729", "Si -0.119 1.571 1.562", "Ge 1.967 1.869 0.415", "O -0.651 0.103 0.368", "O 0.308 -0.966 0.428", "C -0.244 -2.190 0.413", "C 0.811 -3.251 0.496", "O -1.443 -2.392 0.332", "F -0.784 2.995 4.949", "O -1.138 0.301 -2.096", "O 1.057 -0.357 -3.309", "O -2.708 -1.741 -2.117", "H 0.227 3.806 2.349", "H -0.175 0.594 2.675", "H -1.351 2.147 0.957", "H 3.142 1.217 1.185", "H 2.003 1.285 -1.016", "H 2.323 3.372 0.292", "H -0.905 0.291 -1.079", "H 0.736 -3.883 -0.403", "H 0.599 -3.882 1.373", "H 1.820 -2.828 0.573", "H -0.393 2.967 4.008", "H -1.797 -0.473 -2.208", "H -0.288 0.061 -2.602", "H 1.147 0.022 -4.199", "H 1.794 0.022 -2.801", "H -3.650 -1.519 -2.044", "H -2.444 -2.058 -1.228"], "saddle 7": ["O 0.784 2.694 2.556", "Si 0.923 1.362 1.371", "Ge -1.140 2.169 0.193", "O 0.510 0.194 0.095", "O 1.540 -1.091 0.066", "C 0.933 -2.232 0.292", "C 1.900 -3.388 0.382", "O -0.280 -2.374 0.435", "F -0.677 2.594 4.491", "O -1.521 -0.613 -3.078", "O 0.743 0.342 -2.599", "O -2.384 -1.257 -0.826", "H 0.808 3.596 2.199", "H 0.916 0.362 2.467", "H 2.261 1.746 0.850", "H -2.379 1.512 0.849", "H -1.223 3.690 0.488", "H -1.289 2.002 -1.331", "H -1.906 -0.887 -2.127", "H 2.916 -3.107 0.082", "H 1.527 -4.209 -0.248", "H 1.910 -3.734 1.428", "H -0.077 2.641 3.681", "H -1.432 -1.421 -3.614", "H -0.557 -0.208 -2.926", "H 0.800 1.260 -2.910", "H 0.719 0.398 -1.608", "H -2.724 -0.477 -0.357", "H -1.600 -1.565 -0.302"]}, "run_times": ["search by a learned potential (OrbMol-v2) plus a model of solvation (29 atoms): 850 s on 32 vCPUs (AMD EPYC).", "convergence of saddles, with the descents to their ends, by B3LYP-D4 in C-PCM water, in PySCF, 10 runs (29 atoms): 94 to 2,262 s each on 8 vCPUs (AMD EPYC).", "relaxation of the lowest candidates by B3LYP-D4 in C-PCM water, in PySCF, 7 runs (29 atoms): 98 to 771 s each on 8 vCPUs (AMD EPYC).", "vibrations by B3LYP-D4 in C-PCM water, in PySCF, 15 runs (29 atoms): 522 to 905 s each on 32 vCPUs (AMD EPYC, Intel Xeon).", "def2-TZVPD single points in PySCF, in four functionals in SMD water, and in ωB97M-V also in C-PCM and a vacuum, 15 runs (29 atoms): 592 to 909 s each on 8 vCPUs (AMD EPYC, Intel Xeon).", "search by a learned potential (OrbMol-v2) plus a model of solvation, 4 runs (8 to 10 atoms): 22 to 279 s each on 4 vCPUs (AMD EPYC).", "relaxation of the lowest candidates by B3LYP-D4 in C-PCM water, in PySCF, 5 runs (8 to 20 atoms): 30 to 468 s each on 4 vCPUs (AMD EPYC).", "vibrations by B3LYP-D4 in C-PCM water, in PySCF, 4 runs (8 to 10 atoms): 50 to 149 s each on 4 vCPUs (AMD EPYC).", "search by a learned potential (OrbMol-v2) plus a model of solvation (20 atoms): 1,059 s on 16 vCPUs (AMD EPYC).", "vibrations by B3LYP-D4 in C-PCM water, in PySCF (20 atoms): 291 s on 16 vCPUs (AMD EPYC).", "def2-TZVPD single points in PySCF, in four functionals in SMD water, and in ωB97M-V also in C-PCM and a vacuum, 5 runs (8 to 20 atoms): 44 to 372 s each on 4 vCPUs (AMD EPYC, Intel Xeon)."]}